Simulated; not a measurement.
{"formula": "Ti4Sn2N", "space_group": "I4/mmm", "property": "orbital make-up of the electronic states", "method": {"name": "r²SCAN, with Löwdin's projections of the states", "program": "our DFT code", "known_error": "In our tests on 61 crystals, our DFT code and VASP agreed within 0.05 eV on a centre and 1 point on a share nine times in ten, but another choice of orbitals often changes a share by 10 to 60% of itself, and typically moves a centre by 0.1 eV, or by 0.3 for an early metal's d and 0.7 for a metal's p."}, "notes": ["Our DFT code projects the states on free atoms' orbitals, made orthogonal by Löwdin's method, and our own script averages over energy, so counts and shares are approximate.", "A shell's centre is the mean energy of the middle 80% of its filled states, over all its element's atoms, and its marks are the means around their 10% and 90% points. Its count includes its share of the bonds, so a formally empty shell has one too.", "What a shell has below the lowest energy that is counted, as in the 2s bands of N, O and F, is left out, so its count can be short.", "Energies are from the Fermi level, and states are counted down to −12 eV, or −17 for Sn 5s. A shell may have gaps between its marks, so its centre is a mean and needn't be a level. Weight in a distant band can pull a mark far out, and the centre too.", "Densities of states are of both spins, and are converged to about 5%, except beside narrow peaks and in dips. Those at the Fermi level are averaged over about 0.1 eV, so beside a steep edge they take in its tail.", "The rest of the states lies in shells that aren't named, such as most elements' outer s, or in no orbital, as between the atoms. Most metals' empty p shells aren't projected on, so their neighbours' counts and shares take in part of that weight.", "These states are calculated without spin–orbit coupling, which would split Sn 5p."], "structure": {"cell": {"a": 4.09, "c": 14.216}, "sites": [["Ti", "4c", 0, 0.5, 0], ["Ti", "4e", 0, 0, 0.1481], ["Sn", "4e", 0, 0, 0.349], ["N", "2a", 0, 0, 0]], "relaxed_in": "r²SCAN", "starting_structure": "a calculated one from the Alexandria database"}, "values": {"filled_shells": {"Ti 3d": {"electrons_per_atom": 2.9, "centre_eV": -2.09, "lower_mark_eV": -6.0, "upper_mark_eV": -0.4}, "Sn 5s": {"electrons_per_atom": 1.4, "centre_eV": -8.17, "lower_mark_eV": -9.2, "upper_mark_eV": -5.3}, "Sn 5p": {"electrons_per_atom": 3.1, "centre_eV": -2.91, "lower_mark_eV": -4.9, "upper_mark_eV": -1.8}, "N 2p": {"electrons_per_atom": 4.1, "centre_eV": -5.76, "lower_mark_eV": -6.8, "upper_mark_eV": -4.4}}, "states_at_the_fermi_level_per_eV_per_atom": 0.74, "mean_states_per_eV_per_atom_in_ranges_from_the_fermi_level": {"−1.5 to 0 eV": 0.49, "−0.3 to 0 eV": 0.47, "0 to 0.3 eV": 0.87, "0 to 1.5 eV": 1.14}, "shares_at_the_fermi_level_percent": {"Ti 3d": 87, "Sn 5p": 7, "N 2p": 2, "Sn 5s": 1, "the rest": 3}, "states_at_the_fermi_level_per_eV_per_atom_of_its_element": {"Ti 3d": 1.12, "Sn 5s": 0.015, "Sn 5p": 0.18, "N 2p": 0.094}}, "ground_state": {"method": "r²SCAN", "program": "our DFT code", "energy_above_hull_meV_per_atom": 58, "magnetic_order": "none"}, "notes_on_the_results": {"notes": ["Within 1.5 eV of the Fermi level the density of states, per eV and atom and averaged over about 0.1 eV, is highest (1.79) at +0.50 eV. It stays above half of that from +0.18 to +0.62 eV. Within 1.5 eV of the Fermi level it is lowest (0.050) at −1.30 eV."]}, "run_times": {"this_property": ["Our DFT code, r²SCAN single point with density of states (7 atoms, 9×9×9 k-mesh, 17×17×17 k-mesh for the density of states): 16 s on 16 vCPUs (AMD EPYC)."]}}